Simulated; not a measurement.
{"formula": "H5As3O10", "space_group": "P-1", "property": "spin–orbit splittings at the band edges", "method": {"name": "r²SCAN with spin–orbit coupling", "program": "dft", "known_error": "In our tests on 11 semiconductors with no atom heavier than tellurium, r²SCAN's split-off energies were typically 5% under the measured ones (in Carrier and Wei, arXiv:cond-mat/0403409), while its gaps are usually too narrow, and its spin splittings have had only one test against measurement (Sakano et al., arXiv:1205.3005)."}, "notes": ["The bands, and so the gap, were made self-consistent with spin–orbit coupling, with no atom moved.", "The crystal has an inversion, which with time reversal keeps every level twofold, so no band's spins are split.", "Coordinates of k are in the reciprocal axes of the conventional cell.", "The remaining notes are on the crystal's structure and ground state.", "The gap in r²SCAN+rVV10 is typically 20 to 30% too narrow, by our tests."], "structure": {"cell": {"a": 4.666, "b": 5.645, "c": 7.128, "alpha": 100.49, "beta": 98.03, "gamma": 100.67}, "sites": [["H", "1a", 0, 0, 0], ["H", "2i", 0.2205, 0.6654, 0.8937], ["H", "2i", 0.439, 0.3009, 0.3293], ["As", "1f", 0.5, 0, 0.5], ["As", "2i", 0.1079, 0.2591, 0.7727], ["O", "2i", 0.0004, 0.794, 0.021], ["O", "2i", 0.1817, 0.735, 0.3979], ["O", "2i", 0.3228, 0.5515, 0.8169], ["O", "2i", 0.3341, 0.0633, 0.7229], ["O", "2i", 0.3096, 0.1986, 0.3945]], "relaxed_in": "r²SCAN+rVV10", "starting_structure": "a calculated one from the Materials Project"}, "values": {"r²SCAN_gap_without_the_coupling_eV": 4.22, "r²SCAN_gap_with_the_coupling_eV": 4.22, "valence_top_at": "near k = (0.06, 0.12, −0.46)", "conduction_bottom_at": "Γ", "valence_spin_splitting_meV": 0, "valence_spin_splitting_coefficient_α_eV_Å": 0, "conduction_spin_splitting_meV": 0, "conduction_spin_splitting_coefficient_α_eV_Å": 0}, "ground_state": {"method": "r²SCAN+rVV10", "program": "dft", "energy_above_hull_meV_per_atom": 0, "magnetic_order": "none"}, "notes_on_the_results": {"notes": ["Without the coupling, neither edge is a threefold level that lies clear of the other bands, so no split-off energy is given."]}, "run_times": {"this_property": ["r²SCAN single point (18 atoms, 60 k-points): 12 s on 4 vCPUs (AMD EPYC).", "r²SCAN single point (18 atoms, 240 k-points): 9 s on 16 vCPUs (AMD EPYC).", "r²SCAN single point with band energies, 2 runs (18 atoms, 60 k-points): 7 s (bands at 30 k-points) and 11 s (bands at 212 k-points) on 16 vCPUs (AMD EPYC).", "r²SCAN+SOC single point with band energies (18 atoms, 60 k-points, with a search for the band edges over many further k-points): 14 s on 16 vCPUs (AMD EPYC).", "Together these used 12 vCPU-minutes."]}}